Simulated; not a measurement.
{"formula": "SrYAuSe3", "space_group": "C2/m", "property": "band gap", "method": {"name": "HSE06, without phonons or spin–orbit coupling, but for the values that name the coupling", "program": "dft", "known_error": "In our tests on 27 semiconductors to which it gave under 1 eV, HSE06 missed the measured gap by 0.2 eV on average."}, "notes": ["The change that spin–orbit coupling makes to the gap is from HSE06 made self-consistent with it.", "In our tests on 16 gaps under 4 eV, HSE06 with the coupling was 0.2 eV narrower than measured on average, and it can be 1 eV narrower in an ionic crystal."], "values": {"band_gap_eV": 0.58, "gap_type": "direct", "valence_top_at": "Γ", "conduction_bottom_at": "Γ", "least_direct_gap_eV": 0.58, "band_gap_with_spin_orbit_eV": 0.52, "least_direct_gap_with_spin_orbit_eV": 0.52}, "structure": {"cell": {"a": 18.302, "b": 4.072, "c": 8.402, "beta": 101.43}, "sites": [["Sr", "4i", 0.1272, 0, 0.5777], ["Y", "4i", 0.1639, 0, 0.0924], ["Au", "4i", 0.4541, 0, 0.7843], ["Se", "2a", 0, 0, 0], ["Se", "2d", 0, 0.5, 0.5], ["Se", "4i", 0.3133, 0, 0.66], ["Se", "4i", 0.3256, 0, 0.1387]], "relaxed_in": "r²SCAN+rVV10", "starting_structure": "a calculated one from the Open Quantum Materials Database"}, "ground_state": {"method": "r²SCAN+rVV10", "program": "dft", "energy_above_hull_meV_per_atom": 85, "band_gap_eV": 0.1, "band_gap_with_spin_orbit_eV": 0.0, "magnetic_order": "none"}, "run_times": {"this_property": ["HSE06 single point with band energies, 6 runs (12 atoms): from 19 s (15 k-points, bands at 4 k-points) to 62 s (64 k-points, bands at 5 k-points) on 16 vCPUs (Intel Xeon), summing to 3.7 min.", "HSE06+SOC single point (12 atoms, 36 k-points): 5.5 min on 16 vCPUs (Intel Xeon).", "HSE06+SOC single point with band energies (12 atoms, 36 k-points, bands at 5 k-points): 4.0 min on 32 vCPUs (Intel Xeon).", "Together these used 4.6 vCPU-hours."]}}